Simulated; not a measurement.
{"formula": "Ag2SiTe3", "space_group": "Cc", "property": "lattice thermal conductivity", "of": {"temperature_K": 300}, "method": {"name": "the phonons' Boltzmann equation with three-phonon, four-phonon and isotope scattering, and wave-like tunnelling between branches, on forces from r²SCAN+rVV10", "program": "The DFT code, phono3py 4.13 and FourPhonon 1.3, with our own scripts for the force constants", "known_error": "In our tests near 300 K, some in PBEsol, crystals that were too anharmonic for this method or had imaginary modes came out at 0.3 to 4 times the measured value."}, "notes": ["The crystal is taken as perfectly ordered, and any mixing of its elements on one kind of site, as in a solid solution, would usually lower the conductivity, and greatly if their masses differ widely.", "An element's sites are numbered in the order in which the structure lists them.", "Wavevectors q are in the reciprocal axes of the conventional cell. After ≡ comes the shortest equivalent one.", "The values leave out spin–orbit coupling.", "The remaining notes are on the crystal's structure and ground state.", "r²SCAN+rVV10 puts Cu's and Ag's filled d levels too high, so such a compound's gap is typically 0.6 to 1.1 eV too narrow, and can close.", "With spin–orbit coupling a gap in r²SCAN+rVV10 is usually too narrow, so it needn't be nearer the real one than the gap without."], "caution": "Some of these results are doubtful; see the notes after them.", "values": {"conductivity_W_per_m_K": null}, "structure": {"cell": {"a": 7.431, "b": 13.48, "c": 7.399, "beta": 105.87}, "sites": [["Ag", "4a", 0, 0.0958, 0], ["Ag", "4a", 0.0325, 0.2654, 0.5385], ["Si", "4a", 0.0421, 0.42, 0.0421], ["Te", "4a", 0.3884, 0.4161, 0.1143], ["Te", "4a", 0.3988, 0.0695, 0.1777], ["Te", "4a", 0.4135, 0.2321, 0.6507]], "relaxed_in": "r²SCAN+rVV10", "starting_structure": "a guess, made by putting other elements into another crystal's structure, and relaxing or resizing it with learned potentials"}, "ground_state": {"method": "r²SCAN+rVV10", "program": "dft", "energy_above_hull_meV_per_atom": 21, "magnetic_order": "none"}, "notes_on_the_results": {"notes": ["The conductivity isn't settled, since at 300 K the calculated widths of its phonons are on average 10.7% of their frequencies, and we trust this perturbation theory only up to 8%. The fitted force constants give no imaginary phonon.", "The solution itself came to 0.31 W/(m K), as a mean over directions. That and the figures below may be far off, and count as no values. In our tests, crystals that were too anharmonic mostly came out at 0.4 to 0.9 times their measured conductivities, but CuI at 4 times. The force constants were fitted to the forces in 142 randomly displaced supercells, with Born charges found by perturbation theory with r²SCAN.", "By direction, the solution came to 0.26 W/(m K) along a, 0.33 along b and 0.33 along c.", "The heat capacity is 1.33 MJ/(m³ K). In displacements as large as classical thermal motion's, the cubic forces are 23% of the harmonic ones. The strongest bonds set that figure, which says little of a loosely held atom. Over all the modes, most of which carry little heat, the phonons' widths are on average 10.7% of their frequencies. Four-phonon collisions make 35% of the scattering of those that carry the heat.", "Half of the heat is carried by phonons below 25 cm⁻¹, and nine tenths below 281, in a spectrum that reaches 387 and whose widest gap runs from 158 to 261. Half is carried by free paths of over 2.0 nm, in modes that hold 1.7% of the heat capacity. Half is carried by phonons that are faster than 1.1 km/s, and half by those that live longer than 2.2 ps. These medians follow whichever modes still carry the heat, so more scattering can raise them.", "By frequency, in steps of 50 cm⁻¹ from zero, the shares of the heat are 66, 14, 3, 0, 0, 10 and 4%, with 2% above 350. By branch, counted from the lowest at each wavevector, the first 6 carry 15, 26, 6, 7, 3 and 1%, and the other 30 together 41%.", "These are the 8 modes with the largest shares of the heat on this mesh of 810 wavevectors, each with its number of equivalent wavevectors, its frequency, speed and lifetime, and their joint share: branch 2 at q = (0, 1/5, 0), ×2, 9 cm⁻¹, 1.7 km/s, 42 ps, 3.9%; branch 2 at q = (0, 0, 1/9), ×2, 8 cm⁻¹, 1.5 km/s, 52 ps, 3.6%; branch 2 at q = (0, 1/5, 1/9), ×4, 13 cm⁻¹, 1.6 km/s, 18 ps, 2.8%; branch 2 at q = (1/9, 1/5, −1/9), ×4, 12 cm⁻¹, 1.4 km/s, 21 ps, 2.4%; branch 1 at q = (0, 1/5, 1/9), ×4, 9 cm⁻¹, 1.7 km/s, 12 ps, 2.0%; branch 2 at q = (1/9, 0, 0), ×2, 7 cm⁻¹, 1.3 km/s, 34 ps, 1.8%; branch 1 at q = (0, 0, 1/9), ×2, 6 cm⁻¹, 1.8 km/s, 16 ps, 1.8%; branch 2 at q = (1/9, 1/5, 0), ×4, 13 cm⁻¹, 1.7 km/s, 9.6 ps, 1.6%. The modes nearest Γ also stand for the longer waves that the mesh misses, so their shares, and those of the lowest frequencies, depend on the mesh. The four-phonon rates are sampled at random, so the lifetime and share of a mode that is scattered mostly that way can be far off.", "It would be 33% higher without four-phonon scattering, 2% higher with one isotope of each element, and the same by relaxation times, which treat every collision as resisting the flow. Tunnelling between modes gives 48% of it, or 0.15 W/(m K), which is left out of the shares of the heat above. Our own correction for the longest sound waves, which phono3py's mesh samples poorly, gives 6% of the conductivity. In grains of 100 nm, whose walls scatter every phonon, it is 0.29 W/(m K), or 94% as much. That includes 0.15 W/(m K) of tunnelling, which was calculated again with the walls' scattering added to the modes' widths. Of the heat in those grains, tunnelling aside, half is carried below 28 cm⁻¹ and nine tenths below 285, and the lowest three branches carry 42%. With tunnelling, the conductivity within such a grain is 0.25 W/(m K) along a, 0.31 along b and 0.32 along c. Tunnelling isn't calculated again for the mean values without four-phonon scattering and with one isotope of each element, but is held at 0.15 W/(m K).", "By the fitted force constants, the lowest optical mode at Γ is 16 cm⁻¹, with 59% of its kinetic energy on Ag (31% on Ag1 and 28% on Ag2) and 40% on Te (20% on Te3 and 16% on Te1); and the lowest mode of the waves that double the cell, at the zone-boundary point q = (1, 0, 0) ≡ (0, 1, 0), is 10 cm⁻¹, with 63% of its kinetic energy on Ag (34% on Ag1 and 29% on Ag2) and 37% on Te (14% on Te3 and 13% on Te2). Under 40 cm⁻¹ the fit can be off by tens of cm⁻¹, and can hide a weak instability. A mode can be low because its atoms are heavy, so these shares needn't show which atom is held most loosely.", "At 300 K its phonons are strongly damped. Heat then also shifts their frequencies, which is left out, and can change the value by a third or more.", "A separate calculation of its harmonic spectrum, by frozen waves, found no imaginary mode at its own wavevectors.", "The remaining notes are on the crystal's structure and ground state.", "Another structure of this formula, one built by analogy with a form of Ag₂SiS₃, in space group P2_1/c, lies 6 meV per atom below the crystal."]}, "run_times": {"this_property": ["Drawing of randomly displaced supercells: 2 s on 4 vCPUs (AMD EPYC).", "r²SCAN+rVV10 single point, 146 runs: from 8 s (36 atoms, 9 k-points) to 38 s (60 atoms, 2×2×2 k-mesh) on 16 vCPUs, summing to 44 min.", "r²SCAN DFPT permittivity and Born charges with their ground state (12 atoms, 5×5×5 k-mesh, further k-points of its own for the field's response): 4.7 min on 16 vCPUs (AMD EPYC).", "phono3py and FourPhonon, phonon Boltzmann transport with three-phonon scattering and randomly sampled four-phonon processes, after a fit of force constants to given forces (12 atoms, 810 three-phonon q-points): 11 min on 16 vCPUs (AMD EPYC).", "Together these used 16 vCPU-hours."]}}